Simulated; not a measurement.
{"formula": "TiNb2Se4S2", "space_group": "R3m", "property": "electric field gradients and quadrupole couplings", "method": {"name": "r²SCAN+rVV10", "program": "dft", "known_error": "In our tests on 74 crystals, none a known magnet or with a U, 83 quadrupole couplings lay typically 10% from the measured ones, but small ones can be far off, and in four salts with nearly degenerate d orbitals Fe's Mössbauer splittings were mostly 1.6 to 3 times too large."}, "notes": ["The gradients are for atoms at rest. Vzz is the tensor's principal value of largest size. A coupling is the size of eQVzz/h, for the isotope's tabulated quadrupole moment Q (Stone, IAEA, INDC(NDS)-0833, 2021). A site's number counts its element's sites in the structure's order.", "The gradients are those of the magnetic state, whose order, uneven filling of the orbitals or slight distortion can give a site a gradient or an asymmetry that the structure's symmetry forbids. Where it makes a site's atoms differ, the largest is given. An NQR line leaves out the hyperfine field of that order, which would split it.", "The remaining notes are on the crystal's structure and ground state.", "r²SCAN+rVV10 can give a metal moments that are too large, or that the real one lacks, and can choose the wrong order."], "caution": "The crystal's structure or ground state is in some doubt; see the notes after the results.", "structure": {"cell": {"a": 3.43, "c": 56.978}, "sites": [["Ti", "3a", 0, 0, 0], ["Nb", "3a", 0, 0, 0.224], ["Nb", "3a", 0, 0, 0.7757], ["Se", "3a", 0, 0, 0.0796], ["Se", "3a", 0, 0, 0.1386], ["Se", "3a", 0, 0, 0.8611], ["Se", "3a", 0, 0, 0.9201], ["S", "3a", 0, 0, 0.3076], ["S", "3a", 0, 0, 0.3593]], "relaxed_in": "r²SCAN+rVV10", "starting_structure": "a calculated one from the Alexandria database"}, "values": {"sites": {"Ti": {"Vzz_1e21_V_per_m2": -4.83, "asymmetry": 0.0, "isotope": "49Ti", "quadrupole_coupling_size_MHz": 28.9, "highest_NQR_line_MHz": 6.18}, "Nb1": {"Vzz_1e21_V_per_m2": -7.87, "asymmetry": 0.0, "Vzz_axis": "along c", "isotope": "93Nb", "quadrupole_coupling_size_MHz": 60.9, "highest_NQR_line_MHz": 10.1}, "Nb2": {"Vzz_1e21_V_per_m2": -8.02, "asymmetry": 0.0, "Vzz_axis": "along c", "isotope": "93Nb", "quadrupole_coupling_size_MHz": 62.0, "highest_NQR_line_MHz": 10.3}, "Se1": {"Vzz_1e21_V_per_m2": -5.59, "asymmetry": 0.0}, "Se2": {"Vzz_1e21_V_per_m2": -5.84, "asymmetry": 0.0}, "Se3": {"Vzz_1e21_V_per_m2": -5.71, "asymmetry": 0.0}, "Se4": {"Vzz_1e21_V_per_m2": -5.49, "asymmetry": 0.0}, "S1": {"Vzz_1e21_V_per_m2": -3.88, "asymmetry": 0.0, "isotope": "33S", "quadrupole_coupling_size_MHz": 6.51, "highest_NQR_line_MHz": 3.26}, "S2": {"Vzz_1e21_V_per_m2": -3.87, "asymmetry": 0.0, "isotope": "33S", "quadrupole_coupling_size_MHz": 6.5, "highest_NQR_line_MHz": 3.25}}}, "ground_state": {"method": "r²SCAN+rVV10", "program": "dft", "energy_above_hull_meV_per_atom": 83, "magnetic_order": "ferromagnetic", "kind_of_order_is_decided_in_this_method": false}, "notes_on_the_results": {"notes": ["By Löwdin's projections, Nb1's d orbitals hold 4.08 electrons, and dxy + dx²−y² − (dxz + dyz)/2 − dz² is −0.01, with z along the axis of Vzz; Nb2's d orbitals hold 4.08 electrons, and dxy + dx²−y² − (dxz + dyz)/2 − dz² is −0.01, with z along the axis of Vzz. These counts move charge from anions to cations, so they compare only between sites with like neighbours, and to about 0.03 electron. A positive imbalance makes Vzz more positive, but uneven p orbitals, which aren't counted, often outweigh it.", "At Ti, Se1, Se2, Se3, Se4, S1 and S2, a coarser mesh of k-points may change the gradient by up to a quarter, or by 0.04 × 10²¹ V/m² where it is small.", "The remaining notes are on the crystal's structure and ground state.", "The crystal's relaxation began in space group P3m1 with 9 atoms in the primitive cell, and didn't keep that symmetry.", "The magnetic order is undecided, since the lowest states are too close to rank with confidence."]}, "run_times": {"this_property": ["r²SCAN+rVV10 single point with electric field gradients, 2 runs (36 atoms, spin-polarised): 6.0 min (80 k-points) and 8.8 min (160 k-points) on 16 vCPUs (AMD EPYC).", "r²SCAN+rVV10 single point (36 atoms, 160 k-points, spin-polarised): 9.0 min on 16 vCPUs (AMD EPYC).", "Together these used 6.3 vCPU-hours."]}}